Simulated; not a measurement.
{"property": "the formation energy of a kink in a step, from a kinked vicinal face", "crystal": "fcc Cu", "terrace": "(111)", "step": "the B step (close-packed, with a triangular microfacet)", "kinked_faces": "(9 11 5)", "series": ["Kinks in the B step (close-packed, with a triangular microfacet) on Cu(111), by the kinks' spacing", "Kinks every 2.5 periods in the B step (close-packed, with a triangular microfacet) between the (111) terraces of fcc crystals, by the crystal"], "method": "Plane-wave PAW DFT in VASP 6.6.1, in r²SCAN+rVV10, PBEsol, RPBE and LDA, with the dataset Cu (made for PBE), a cutoff of 400 eV and 0.3 eV of first-order Methfessel–Paxton smearing, from which the energies are extrapolated to none. In rVV10, b is 11.95. PBEsol relaxed the atoms, keeping their symmetry, until no force passed 0.006 eV/Å, with rough real-space projectors and at least 16 k-points in the whole zone. Each method's energy is a single point on that structure, stretched to the method's own bulk lattice, on at least 152 k-points in PBEsol and as dense a mesh in the others. Each slab's energy includes a small correction for the truncation of its Ewald sum. The runs have no spin. There is no spin–orbit, zero-point or thermal term. No reconstruction was tried, though some real faces and edges have one.", "definitions": "At a kink a step moves sideways by one row of atoms. Its energy is that of a vicinal face with regularly kinked steps, less that of its terraces, from flat slabs, and less that of the same length of straight step, from a vicinal face with nearly the same terraces' width and thickness. It includes the kinks' interaction at this spacing. The distance between thermal kinks is an estimate for independent single kinks with no vibrational entropy: a × (1 + exp(ε/kT)/2), where a is the spacing of the edge's atoms and ε is the kink's energy. Each slab was cut from the bulk crystal with a centre of inversion, so that its two faces are alike, and no atom is held. Lengths are in Å, and atoms are listed from the outermost in. Neighbours are those within 3.03 Å as cut. An atom's move and the mean change in its distances to them are from the slab as cut. Its d centre is the mean energy of its filled d states, relative to the Fermi level.", "kink_energy_meV": {"r²SCAN+rVV10": 162, "PBEsol": 161, "RPBE": 123, "LDA": 173}, "changes_in_PBEsol's_kink_energy_in_numerical_checks": {"slabs about 12.5 Å thick in place of 18": "-2 meV (1%)", "a k-mesh about 1.25 times as coarse each way": "+4 meV (2%)"}, "mean_distance_between_thermal_kinks_nm": {"25 °C": {"r²SCAN+rVV10": 68.0, "PBEsol": 65.0, "RPBE": 15.0, "LDA": 100.0}, "200 °C": {"r²SCAN+rVV10": 6.9, "PBEsol": 6.7, "RPBE": 2.8, "LDA": 9.0}, "400 °C": {"r²SCAN+rVV10": 2.3, "PBEsol": 2.3, "RPBE": 1.3, "LDA": 2.7}}, "straight_step's_energy_at_this_thickness_meV_per_period": {"r²SCAN+rVV10": 316, "PBEsol": 305, "RPBE": 227, "LDA": 326}, "in_PBEsol": {"kinked_slabs": [{"kinks'_spacing_ang": 6.3, "terraces'_mean_width_ang": 7.3, "missing_neighbours_per_kink_beyond_the_straight_step's": 1.0, "fall_in_the_kink's_energy_by_relaxation_meV": 12, "face": "(9 11 5)", "atoms": {"Cu": 73}, "thickness_in_the_terrace's_layers": 8.8, "cell_ang": [[6.678, 0.0, 0.0], [2.385, 7.187, 0.0], [0.0, 0.0, 29.1]], "upper_face's_atoms_that_lack_neighbours": ["Cu at 7.17 6.88 22.92; 6 neighbours; moved by +0.01 -0.05 -0.16; bonds -2.8%; d centre -2.35 eV", "Cu at 2.85 6.11 22.72; 7 neighbours; moved by -0.01 -0.03 -0.12; bonds -1.9%; d centre -2.43 eV", "Cu at 5.25 5.34 22.52; 8 neighbours; moved by +0.00 -0.01 -0.08; bonds -1.1%; d centre -2.52 eV", "Cu at 7.62 4.55 22.33; 9 neighbours; moved by -0.01 -0.01 -0.04; bonds -0.8%; d centre -2.61 eV", "Cu at 3.34 3.77 22.11; 9 neighbours; moved by +0.00 +0.01 -0.03; bonds -0.7%; d centre -2.60 eV", "Cu at 5.72 2.98 21.90; 9 neighbours; moved by -0.01 +0.00 +0.00; bonds -0.4%; d centre -2.57 eV", "Cu at 1.43 2.20 21.67; 9 neighbours; moved by +0.00 +0.02 +0.01; bonds -0.6%; d centre -2.57 eV", "Cu at 3.81 1.42 21.45; 10 neighbours; moved by +0.00 +0.03 +0.03; bonds -0.3%; d centre -2.70 eV", "Cu at 6.22 0.65 21.21; 11 neighbours; moved by +0.02 +0.05 +0.03; bonds -0.4%; d centre -2.84 eV", "Cu at 4.31 7.04 20.99; 11 neighbours; moved by +0.01 +0.05 +0.04; bonds -0.1%; d centre -2.81 eV"]}], "straight_slab": {"terraces'_width_ang": 7.3, "face": "(221)", "atoms": {"Cu": 29}, "thickness_in_the_terrace's_layers": 8.7, "cell_ang": [[2.524, 0.0, 0.0], [0.0, 7.572, 0.0], [0.0, 0.0, 28.7]], "upper_face's_atoms_that_lack_neighbours": ["Cu at 0.00 6.70 22.54; 7 neighbours; moved by +0.00 -0.04 -0.13; bonds -1.8%; d centre -2.44 eV", "Cu at 1.26 4.62 22.03; 9 neighbours; moved by +0.00 +0.00 -0.06; bonds -0.8%; d centre -2.60 eV", "Cu at 0.00 2.54 21.49; 9 neighbours; moved by +0.00 +0.01 +0.00; bonds -0.5%; d centre -2.57 eV", "Cu at 1.26 0.47 20.92; 11 neighbours; moved by +0.00 +0.05 +0.02; bonds -0.3%; d centre -2.83 eV"]}}, "bulk_lattices_ang": {"r²SCAN+rVV10": {"a": 3.571}, "PBEsol": {"a": 3.57}, "RPBE": {"a": 3.677}, "LDA": {"a": 3.528}}, "run_times": ["r²SCAN+rVV10 fit of a bulk lattice, in VASP (1 atoms): 269 s on 16 vCPUs (AMD EPYC).", "PBEsol fit of a bulk lattice, in VASP (1 atoms): 50 s on 16 vCPUs (AMD EPYC).", "RPBE fit of a bulk lattice, in VASP (1 atoms): 55 s on 16 vCPUs (AMD EPYC).", "LDA fit of a bulk lattice, in VASP (1 atoms): 34 s on 16 vCPUs (AMD EPYC).", "PBEsol relaxation of a slab, in VASP, 12 runs (4 to 29 atoms): 52 to 873 s each on 16 vCPUs (AMD EPYC, Intel Xeon).", "r²SCAN+rVV10 single point of a slab, in VASP, 11 runs (4 to 29 atoms): 138 to 3,536 s each on 16 vCPUs (AMD EPYC, Intel Xeon).", "PBEsol relaxation of a slab, in VASP, 2 runs (51 to 73 atoms): 815 to 1,225 s each on 32 vCPUs (AMD EPYC, Intel Xeon).", "r²SCAN+rVV10 single point of a slab, in VASP (73 atoms): 14,992 s on 32 vCPUs (Intel Xeon).", "PBEsol single point of a slab, in VASP, 13 runs (4 to 29 atoms): 44 to 1,350 s each on 16 vCPUs (AMD EPYC, Intel Xeon).", "PBEsol single point of a slab, in VASP, 3 runs (51 to 73 atoms): 3,476 to 7,539 s each on 32 vCPUs (AMD EPYC, Intel Xeon).", "RPBE single point of a slab, in VASP, 11 runs (4 to 29 atoms): 45 to 2,389 s each on 16 vCPUs (AMD EPYC, Intel Xeon).", "RPBE single point of a slab, in VASP (73 atoms): 13,503 s on 32 vCPUs (AMD EPYC).", "LDA single point of a slab, in VASP, 11 runs (4 to 29 atoms): 38 to 1,328 s each on 16 vCPUs (AMD EPYC, Intel Xeon).", "LDA single point of a slab, in VASP (73 atoms): 8,217 s on 32 vCPUs (Intel Xeon)."]}